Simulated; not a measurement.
{"formula": "Ca2TeF2", "space_group": "I4/mmm", "property": "phonon spectrum", "method": {"name": "harmonic phonons by finite displacements in r²SCAN", "program": "The DFT code for the forces and phonopy 4.13 for the interpolation, with our own scripts for the force constants and sums", "known_error": "In our tests of r²SCAN on insulators without moments, the highest optical frequency at Γ, without any longitudinal shift, was typically 1.3% from the measured one (91 crystals) and the entropy at 298 K 1.2% (62), with nine in ten within about 6 and 4%, but one soft polar mode was 30% too low."}, "notes": ["The force constants are from frozen waves at 10 distinct wavevectors, on a superlattice that is at least 11 Å across.", "The LO–TO splitting is from Born charges and ε∞ found by perturbation theory with r²SCAN.", "The optical frequencies at Γ are without the shift of the longitudinal modes.", "The sums over the modes are given whether or not the crystal survives to each temperature, and leave out anharmonicity and thermal expansion.", "An instability between the calculated wavevectors could be missed, as could a weak one to a uniform strain.", "The Debye temperature is that of a Debye spectrum with the same mean frequency, and can lie far from the usual one, which rests on the sound waves.", "The dispersion's lines are in the reciprocal axes of the conventional cell, and run from Γ up to the wave that doubles the primitive cell. A point with * is interpolated, which is least sure for the lowest branches, and can make a real mode imaginary. At ζ = 0 the longitudinal modes have their shift for that direction.", "Wavevectors q are in the reciprocal axes of the conventional cell.", "The values leave out spin–orbit coupling.", "The remaining notes are on the crystal's structure and ground state.", "The gap in r²SCAN is typically 20 to 30% too narrow, by our tests."], "values": {"has_imaginary_modes": false, "highest_frequency_cm-1": 424, "optical_frequencies_at_gamma_cm-1": [93, 93, 123, 162, 162, 237, 254, 254, 273, 285, 322, 322], "highest_longitudinal_frequency_at_gamma_cm-1": 419, "frequencies_at_zone_boundary_cm-1": {"q = (1/2, 0, 1/2)": [36, 81, 110, 128, 131, 135, 143, 235, 247, 255, 266, 286, 287, 306, 329], "q = (0, 0, 1)": [61, 61, 61, 61, 95, 147, 165, 165, 237, 250, 256, 256, 322, 322, 424], "q = (1/2, 1/2, 0)": [74, 101, 104, 147, 155, 163, 186, 204, 204, 250, 254, 255, 256, 345, 354]}, "dispersion_cm-1": {"(ζ, 0, 0)": {"ζ = 0": [0, 0, 0, 93, 118, 123, 162, 162, 237, 254, 273, 285, 322, 322, 341], "ζ = 1/4*": [45, 51, 96, 102, 115, 145, 154, 198, 234, 249, 263, 274, 313, 318, 346], "ζ = 1/2": [36, 81, 112, 117, 131, 135, 156, 226, 247, 256, 267, 286, 287, 310, 326], "ζ = 3/4*": [56, 76, 88, 93, 115, 141, 153, 216, 225, 242, 261, 306, 311, 311, 336], "ζ = 1": [61, 61, 61, 61, 95, 147, 165, 165, 237, 250, 256, 256, 322, 322, 424]}, "(ζ, ζ, 0)": {"ζ = 0": [0, 0, 0, 93, 118, 123, 162, 162, 237, 254, 273, 285, 322, 322, 341], "ζ = 1/8*": [36, 49, 66, 99, 118, 134, 167, 177, 236, 253, 255, 279, 309, 328, 348], "ζ = 1/4": [67, 84, 98, 112, 116, 159, 171, 210, 229, 243, 252, 271, 273, 337, 354], "ζ = 3/8*": [76, 98, 103, 127, 141, 170, 174, 214, 227, 243, 252, 253, 261, 343, 354], "ζ = 1/2": [74, 101, 104, 147, 155, 163, 186, 204, 204, 250, 254, 255, 256, 345, 354]}, "(0, 0, ζ)": {"ζ = 0": [0, 0, 0, 93, 93, 155, 162, 162, 237, 254, 254, 273, 322, 322, 419], "ζ = 1/4*": [16, 16, 32, 90, 90, 155, 163, 163, 237, 255, 255, 270, 322, 322, 419], "ζ = 1/2": [31, 31, 62, 83, 83, 153, 164, 164, 237, 255, 255, 262, 322, 322, 421], "ζ = 3/4*": [47, 47, 73, 73, 86, 149, 165, 165, 237, 253, 255, 255, 322, 322, 423], "ζ = 1": [61, 61, 61, 61, 95, 147, 165, 165, 237, 250, 256, 256, 322, 322, 424]}}, "density_of_states": {"bin_width_cm-1": 25, "percent_of_modes": [0, 2, 5, 10, 10, 10, 7, 3, 5, 14, 14, 5, 6, 8, 1, 0, 0]}, "mean_frequency_cm-1": 198, "mean_frequency_by_element_cm-1": {"Ca": 188, "Te": 87, "F": 264}, "debye_temperature_of_the_mean_frequency_K": 380, "widest_gap_cm-1": 0, "zero_point_energy_meV_per_atom": 36.8, "vibrational_free_energy_meV_per_atom": {"50 K": 36, "100 K": 33, "200 K": 17, "298 K": -10, "600 K": -134, "1000 K": -357}, "vibrational_entropy_J_per_K_mol_atoms": {"50 K": 2.9, "100 K": 9.5, "200 K": 21.6, "298 K": 30.4, "600 K": 47.0, "1000 K": 59.6}, "isochoric_heat_capacity_J_per_K_mol_atoms": {"50 K": 5.9, "100 K": 13.6, "200 K": 20.7, "298 K": 22.8, "600 K": 24.4, "1000 K": 24.7}, "isochoric_specific_heat_at_298_K_J_per_g_K": 0.465, "mean_on_site_force_constant_N_per_m": {"Ca": 94, "Te": 63, "F": 83}, "rms_displacement_along_one_axis_at_298_K_Å": {"Ca": 0.096, "Te": 0.104, "F": 0.099}, "rms_displacement_along_one_axis_at_0_K_Å": {"Ca": 0.051, "Te": 0.041, "F": 0.062}, "rms_displacement_by_axis_at_298_K_Å": {"Ca": {"c": 0.098, "perpendicular to c": 0.095}, "Te": {"c": 0.103, "perpendicular to c": 0.104}, "F": {"c": 0.104, "perpendicular to c": 0.097}}}, "structure": {"cell": {"a": 3.957, "c": 12.455}, "sites": [["Ca", "4e", 0, 0, 0.351], ["Te", "2a", 0, 0, 0], ["F", "4d", 0, 0.5, 0.25]], "relaxed_in": "r²SCAN", "starting_structure": "a calculated one from the Alexandria database"}, "ground_state": {"method": "r²SCAN", "program": "dft", "energy_above_hull_meV_per_atom": 42, "magnetic_order": "none"}, "notes_on_the_results": {"notes": ["The zone's boundary is listed only where a wave doubles the cell. The softest mode there has 99% of its kinetic energy on Te, and moves the atoms mostly perpendicular to c. Te moves furthest.", "The spectrum has no gap wider than 6 cm⁻¹."]}, "run_times": {"this_property": ["r²SCAN single point, 18 runs: from 6 s (5 atoms, 256 k-points) to 34 s (10 atoms, 128 k-points) on 4 vCPUs (Intel Xeon), summing to 7.5 min.", "r²SCAN single point, 18 runs (20 atoms, 64 k-points): 13 to 29 s each on 16 vCPUs, summing to 5.7 min.", "r²SCAN DFPT permittivity and Born charges with their ground state (5 atoms, 147 k-points, further k-points of its own for the field's response): 33 s on 4 vCPUs (Intel Xeon).", "phonopy, phonon spectrum and thermal properties from given force constants (5 atoms): 3 s on 4 vCPUs (AMD EPYC).", "phonopy, phonon density of states from given force constants (5 atoms): 2 s on 4 vCPUs (AMD EPYC).", "phonopy, phonon dispersion from given force constants (5 atoms): 2 s on 4 vCPUs (AMD EPYC).", "Together these used 2.1 vCPU-hours."]}}